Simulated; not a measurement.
{"property": "core-level binding energies and their shifts (XPS)", "surface": "α-cristobalite SiO₂(101) with 2.4 OSiMe₃ and 2.4 OH per nm²", "species": "N2H4 (hydrazine), adsorbed whole. No atom of it is within bonding distance of the surface. It accepts 1 hydrogen bond.", "structure_from": "r²SCAN+rVV10 in our DFT code relaxed it, after a search with a learned potential. It's the lowest structure found in which the adsorbate stays whole, and its reactions, which may lead lower, weren't searched for. In that functional it lies at -0.90 eV from the clean slab and the free adsorbate.", "series": ["Core levels after adsorption of N2H4 on the metals, nitrides and oxides that meet in selective deposition, changing the surface", "Core levels after adsorption of N2H4 on α-cristobalite SiO₂(101), changing how the surface is ended"], "slab": "The slab was cut from the bulk crystal, with two sheets of tetrahedra. Its lowest layers are held at the bulk's places, and their cut bonds are capped with H. Its top was annealed with the learned potential PET-MAD-S 1.6, and r²SCAN+rVV10 then chose among several forms. SiMe₃ took the place of H in half of the silanols. Here its cell has 64 O, 36 Si, 52 H, 12 C and 2 N in all, on 1.63 nm², which makes 0.61 of the added species per nm². The groups are crowded, and this is one of several ways to place them.", "definition": "A binding energy is the energy that takes one electron out of that atom's core shell, with the other electrons relaxed and the nuclei held, as in the main line of an X-ray photoelectron spectrum (XPS). It counts from the clean face's vacuum level, with the substrate's own lines held where they are on the clean face, as spectra are aligned in practice. A measured spectrum counts from the sample's Fermi level, and so lies several eV lower, so it's the distances between the lines here, the substrate's included, that compare with one. A shift is this line less the other, so that a positive one is a higher binding energy. Its initial-state part is the change in the depth of the shell's Kohn–Sham level without a hole, and its final-state part is the rest, which is negative where the hole is better screened. Satellites, multiplets and vibrations are left out.", "method": "Plane-wave PAW DFT in VASP 6.6.1, in r²SCAN, HSE06 and PBEsol, all on that one structure, with a cutoff of 450 eV, real-space projectors, Gaussian smearing of 0.05 eV, the Γ point, and the Coulomb kernel cut off across the vacuum. The PAW files are O, Si_GW, H, C and N_GW. Each energy is the difference of two self-consistent total energies, with and without the hole (ΔSCF). The hole is spherical and has no spin, and the rest of the core is frozen. The runs have no spin. The electron leaves the slab. Our own classical correction turns the thin slab, with a hole in every cell, into a thick solid with one hole. It treats the hole as a charge in a layered dielectric (after Komsa and Pasquarello, Phys. Rev. Lett. 110, 095505, 2013), whose permittivity is the slab's own answer to a field in r²SCAN. With a hole the bands' fillings are held, with few or no empty bands, so VASP's warnings of too few bands and of their order are expected. The energy is minimised until a step gains under 3 meV, or for at most 16 steps (twice, if those still gain over 30), in PBEsol from the ground state's orbitals, and then in each other functional from the last one's. That aims at the state which grows out of the ground state, though where the hole pulls an empty level down, electrons can drift into it. Charges are Bader's, from critic2, and count the hole's own. They're only a rough guide to a shift, since a hole makes its atom's basin swell, and the border between two atoms of one element moves easily. So a species' gain of Bader electrons overstates what the hole draws from the slab, most of all where its atom is bonded to the surface. A bond here is a distance within about 0.4 Å of the sum of two covalent radii.", "scale": "The calculation gives only differences, so each functional is made to match one measured line of each element, which no shift depends on: N 1s at 405.52 eV in NH3 gas (as given by Jana and Herbert, 2023); O 1s at 539.9 eV in H2O gas (as given by Ozaki et al., 2016); Si 2p3/2 at 107.1 eV in SiH4 gas (our estimate from the 107.3 eV that Ozaki et al., 2016 give for Si 2p, which we take for the doublet's centre).", "known_errors": "Our lab check was on OH, water and small molecules on oxides, half of them on TiO₂. r²SCAN missed 14 measured shifts between two lines of one element in one sample by 0.30 eV on average, or 11% of their mean size (HSE06 by 0.31 eV and PBEsol by 0.29 eV), and by 1.1 at most, and had the right sign in 14 of the 14 of 0.2 eV or more. It missed 4 distances between lines of unlike elements by 0.34 eV on average, or 0.16% (HSE06 by 0.26 eV and PBEsol by 0.53 eV), and by 0.5 at most. That met our own marks. It had no case like this one, with such a species on this sort of substrate, so these values' errors may be larger. On the molecules by which we chose the PAW files, r²SCAN's shifts differed on average from those of all-electron PySCF, whose whole core relaxes, by 0.04 eV for N (1%; 8 molecules; 0.02 eV in the final-state part alone), 0.03 eV for O (2%; 8 molecules; 0.05 eV in the final-state part alone) and 0.18 eV for Si (7%; 6 molecules; 0.11 eV in the final-state part alone). In tests on a few insulators and semiconductors, a line moved by 0.03 eV on average and 0.16 at most with the holes twice as far apart, at the same coverage (21 holes, in PBEsol); by 0.03 eV on average and 0.10 at most with a thicker slab (9 holes, in PBEsol); by 0.01 eV on average and 0.08 at most with a finer k-mesh (15 holes, in PBEsol); by 0.03 eV on average and 0.13 at most with a cutoff of 600 eV and exact projectors (9 holes, in r²SCAN). Between our thin slabs of one compound, the distance of the substrate's own lines from each other varies by up to about 0.4 eV (0.7 in SrTiO₃). No shift of a surface species from a free molecule was checked against measurements, and such a one also has the error of the face's vacuum level. The lines are for this coverage, and include the field of the species in the other cells. In three PBEsol tests outside metals, a quarter of the coverage moved a line by 0.14 to 0.37 eV, or 14 to 27% of the species' change to the vacuum level. A line also depends on its structure: bonds 0.02 Å shorter moved one molecule's Hf 4f by 0.22 eV.", "substrate": {"about": "Its own lines are of a hole on one atom near the clean slab's middle, which is only 7 Å under its outermost atoms, moved by their initial-state shifts to the mean of that element's atoms there.", "binding_energy_eV": {"Si 2p3/2": {"r²SCAN": 107.84, "HSE06": 107.87, "PBEsol": 107.58}, "O 1s": {"r²SCAN": 537.27, "HSE06": 537.23, "PBEsol": 537.22}}, "electronic_permittivity_in_the_slab's_middle_in_r²SCAN": 2.2, "change_of_the_vacuum_level_from_the_clean_face's_in_r²SCAN_eV": -0.03}, "lines": [{"line": "N 1s", "atom": "N1", "which_is": "N in N2H4 (which has no bond to the surface), bonded to 2 H and N", "atoms_like_it_with_itself": 1, "bond_lengths_ang": {"H": [1.01, 1.02], "N": [1.44]}, "height_over_the_clean_face's_outermost_heavy_atom_ang": -1.6, "binding_energy_eV": {"r²SCAN": 404.66, "HSE06": 404.7, "PBEsol": 404.62}, "shifts": [{"from": "free N2H4's N bonded to 2 H and N", "eV": {"r²SCAN": -1.29, "HSE06": -1.29, "PBEsol": -1.38}, "initial-state_part_in_r²SCAN_eV": -0.01, "final-state_part_in_r²SCAN_eV": -1.28}], "in_r²SCAN": {"bader_charge_without_and_with_the_hole_e": [-0.8, -0.88], "species'_gain_of_bader_electrons_with_the_hole": 0.13, "correction_for_the_hole's_images_already_included_eV": 2.14}}, {"line": "N 1s", "atom": "N2", "which_is": "N in N2H4 (which has no bond to the surface), bonded to 2 H and N", "atoms_like_it_with_itself": 1, "bond_lengths_ang": {"H": [1.01, 1.02], "N": [1.44]}, "hydrogen_bonds": ["accepted from O, 1.64 Å from the H"], "height_over_the_clean_face's_outermost_heavy_atom_ang": -1.9, "binding_energy_eV": {"r²SCAN": 405.0, "HSE06": 405.01, "PBEsol": 404.98}, "shifts": [{"from": "free N2H4's N bonded to 2 H and N", "eV": {"r²SCAN": -0.96, "HSE06": -0.98, "PBEsol": -1.03}, "initial-state_part_in_r²SCAN_eV": 0.47, "final-state_part_in_r²SCAN_eV": -1.43}], "in_r²SCAN": {"bader_charge_without_and_with_the_hole_e": [-0.81, -0.98], "species'_gain_of_bader_electrons_with_the_hole": 0.16, "correction_for_the_hole's_images_already_included_eV": 2.14}}], "agreement_of_the_functionals": {"shifts_whose_sign_they_agree_on": 2, "shifts_whose_sign_they_disagree_on": 0, "their_mean_span": "0.08 eV, or 7% of the shifts' mean size"}, "structure": {"about": "In Å, with z along the outward normal. The atoms with lines are numbered, and the rest of the species and the slab's nearest atoms follow.", "cell_ang": [[12.857, 0.0, 0.0], [-2.052, 12.692, 0.0], [0.0, 0.0, 23.0]], "atoms": ["N1 0.00 0.00 0.00", "N2 1.25 0.63 -0.34", "H -0.75 0.68 -0.12", "H -0.16 -0.73 -0.69", "H 1.68 0.94 0.52", "H 1.09 1.46 -0.91", "H 2.39 -0.17 -1.21", "H 3.19 1.98 1.69", "O -0.71 2.61 -1.79", "O -0.80 -1.76 -2.75", "H 0.58 3.24 0.64", "H 1.02 -2.68 0.48", "O 0.16 0.65 -3.21", "H -0.06 -3.36 -0.73", "O 3.17 -0.59 -1.72", "O 3.04 3.25 -1.18", "H -3.30 1.56 -0.34", "H -1.48 -1.83 1.42", "H -3.46 0.18 0.75", "C 0.95 -3.38 -0.35", "H 1.62 -3.01 -1.14", "Si -0.64 2.04 -3.32", "C 3.61 2.99 1.64", "H -1.06 3.50 -1.65", "Si 0.10 -0.88 -3.76", "C 1.07 4.22 0.63", "C -3.85 1.17 0.52", "Si 2.88 4.03 0.28", "O -2.43 -3.12 -1.19", "Si -2.15 -2.66 -2.69"]}, "run_times": ["the ground state of a slab in VASP, in PBEsol and then r²SCAN and then HSE06, with its answer to a field (166 atoms): 1,990 s on 16 vCPUs (Intel Xeon).", "a core hole of a slab in VASP, in PBEsol and then r²SCAN and then HSE06, 2 runs (166 atoms): 732 to 1,159 s each on 16 vCPUs (Intel Xeon)."]}